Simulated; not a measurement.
{"formula": "TiO2", "space_group": "P4_2/mnm", "property": "point defect", "of": {"defect": "Pd on Ti's site"}, "method": {"name": "HSE06 supercell at one k-point, with the atoms relaxed from where r²SCAN left them after a search in PBEsol, and corrected for its size, with r²SCAN's changes of energy in a larger supercell of 192 atoms", "program": "VASP 6.6.1, with our DFT code for the band gap and the permittivities, and pydefect 0.10.1 for the correction", "known_error": "Twelve levels of V to Ni in five semiconductors, none an oxide or halide, lay 0.2 eV too near the valence band on average and up to 0.75; those tests had no larger supercell, no relaxation in the hybrid and no 4d or 5d guest. This method failed a later check on impurities of many sorts, though it would have passed without the cases in Ge. It missed 11 of 52 measured levels, and we allowed at most a fifth. With each missed one put at a band edge, it was off by 17% of the gap on average, and a guess of mid-gap by 24%. That leaves out 54 more, which it hadn't settled or hadn't been run for. Of the 33 in hosts other than Ge it missed 2, and was off by 9%, against that guess's 24%."}, "notes": ["Charges from 0 to −4 were calculated, in a supercell of 78 atoms whose images lie 9.7 Å apart. There, at one mean-value k-point, away from Γ, VASP relaxed 21 defect structures with PBEsol, and then, with r²SCAN, the best at each charge that the defect held. A relaxation stops, often at its first step in the second functional, once it is predicted to gain under 4 meV more in the first or 8 meV in the second, and that gain is counted. One that runs out of steps may have up to 50 meV left. The size correction (after Kumagai and Oba) uses a static permittivity of over 200.", "Each charge's spin was chosen at a k-point that splits degenerate levels, and in PBEsol unless another came close there, so a higher one may be the true one. Only the nearest neighbours are listed, so longer bonds may be left out.", "The remaining notes are on the crystal's structure and ground state.", "A real form can lie above another if it is made at high pressure or temperature. DFT can also misrank two forms, as r²SCAN puts rutile above anatase, and hcp Co above bcc.", "The gap in r²SCAN is typically 20 to 30% too narrow, by our tests."], "caution": "Some of these results are doubtful; see the notes after them.", "values": {"host_band_gap_eV": 3.4, "stable_charges": [0, -1, -2, -3], "further_charges_may_be_stable": true, "transition_levels": [{"charges": "0/-1", "above_valence_band_eV": 1.92, "below_conduction_band_eV": 1.49}, {"charges": "-1/-2", "above_valence_band_eV": 2.13, "below_conduction_band_eV": 1.27}, {"charges": "-2/-3", "above_valence_band_eV": 3.19, "below_conduction_band_eV": 0.21}], "capture_of_a_carrier": {"charge_before": -1, "captures": "hole", "zero_phonon_line_eV": 1.92, "relaxation_energy_eV": 0.96, "mean_phonon_energy_meV": 80, "huang_rhys_factor": 12.1, "classical_barrier_to_nonradiative_capture_eV": 0.24, "emission_peak_if_radiative_eV": 0.95, "emission_width_at_300_K_eV": 0.68}}, "structure": {"cell": {"a": 4.597, "c": 2.954}, "sites": [["Ti", "2a", 0, 0, 0], ["O", "4f", 0.3046, 0.3046, 0]], "relaxed_in": "r²SCAN", "starting_structure": "a measured one from the Crystallography Open Database"}, "ground_state": {"method": "r²SCAN", "program": "our DFT code", "energy_above_hull_meV_per_atom": 14, "magnetic_order": "none"}, "notes_on_the_results": {"notes": ["VASP then relaxed the perfect cell and five of the defect's structures in HSE06, on the same lattice. The perfect cell's atoms moved by up to 0.01 Å, which gained 0.03 eV, and the defect's structures were given the same moves beforehand. The valence-band top is the perfect cell's highest level, moved by r²SCAN's step from its k-point to the true top. The gap of 3.40 eV is HSE06's by our DFT code on r²SCAN's structure, plus the 0.02 eV by which relaxing widened it at the cell's k-point.", "With r²SCAN, VASP also relaxed the states that are stable or nearly so in a larger supercell, of 192 atoms whose images lie 13.0 Å apart, and corrected them likewise. That changed their energies by −0.01 eV at 0, 0.00 eV at −1, +0.07 eV at −2, +0.06 eV at −3 and +0.15 eV at −4. HSE06 wasn't run in that cell, and its energies at those charges are given the same changes.", "As the Fermi level rises through the gap, the defect's charge goes from 0 to −1, then −2, then −3. (0/−1) lies 1.92 eV above the valence-band top and 1.49 eV below the conduction-band bottom. (−1/−2) lies 2.13 eV above the valence-band top and 1.27 eV below the conduction-band bottom. (−2/−3) lies 3.19 eV above the valence-band top and 0.21 eV below the conduction-band bottom. No positive state was found to be stable in the gap.", "Counting from the valence-band top, the study from r²SCAN's energies, in HSE06's gap of 3.38 eV on r²SCAN's structure, has (0/−1) at 2.00 eV; (−1/−2) at 2.19 eV; (−2/−3) at 2.84 eV; (−3/−4) at 3.05 eV.", "At a charge of −2, with two unpaired electrons and 68% of the atoms' spin on one Pd, it has 6 O at 2.11 to 2.16 Å, where Ti had 6 O at 1.94 to 1.99 Å. At a charge of −3, with one unpaired electron and 56% of the atoms' spin on one Pd, it has 6 O at 2.15 to 2.19 Å, where Ti had 6 O at 1.94 to 1.99 Å. At a charge of −1, with one unpaired electron and 64% of the atoms' spin on one Pd, it has 6 O at 2.01 to 2.12 Å, where Ti had 6 O at 1.94 to 1.99 Å. At a charge of 0, it has 6 O at 1.98 Å, where Ti had 6 O at 1.94 to 1.99 Å.", "The defect's own relaxation in HSE06 gained 0.01 eV at 0, 0.02 eV at −1, 0.04 eV at −2, 0.07 eV at −3 and 0.10 eV at −4.", "At a charge of −1 the defect can capture a hole from the valence-band top, which frees 1.92 eV. The atoms then move, by 1.4 amu^½ Å in mass-weighted distance, and give 0.96 eV to phonons, so the emission peaks at 0.95 eV. Of that relaxation, 0.27 eV is the correction for the cell's size, mostly for the ions' polarisation beyond it. The motion and its forces are only those within the cell. By the forces that set off that motion, the phonons' mean energy is 80 meV, and so the Huang–Rhys factor is 12. That makes the band 0.65 eV wide at half its height in the cold, and 0.68 eV at 300 K. The two states' parabolas cross 0.24 eV up, which is the classical barrier to capture without light. Any error in HSE06's gap passes into these energies. Stiff modes rule the phonons' mean energy, so the Huang–Rhys factor is a lower bound. This isn't the light of a transition within Pd's own d or f shells, which wasn't calculated. In our one test, HSE06 put the emission of C in GaN 0.6 eV too low.", "Where Pd has a partly filled d or f shell, its levels are less sure, since its starting structures and spins come from semilocal functionals, and a hybrid too can misplace such a shell. No run was made at a positive charge, since the search stops where PBEsol shows no level of the defect's own for more holes, so such a state isn't ruled out. That near the conduction-band bottom, and at so high a charge, (−2/−3) may not lie in the gap at all, given the error of the correction for the cell's size. Not every starting structure settled in the search for a distortion that traps a hole at a charge of −4, so a lower state at a charge of −3 may have been missed.", "The charge −1 is stable by only 0.10 eV, which is within this method's error, so it may not be stable at all. In such a compound of Ti, HSE06's gap may be too wide as well as too narrow, and the levels' depths err with it.", "The functionals r²SCAN, HSE06 and DD-RSH-CAM agree that this defect can turn negative (an acceptor level), but not on its charges: in r²SCAN it is stable at a charge of 0, −1, −2, −3 and −4; in HSE06 and DD-RSH-CAM at 0, −1, −2 and −3. A level counts here however deep it is, and needn't dope the crystal. Further charges may be stable in each. Of the levels that can be compared, (−1/−2) differs most: r²SCAN, HSE06 and DD-RSH-CAM put it 65%, 63% and 53% of the way up their gaps, and differ by 12% of the gap. These results aren't independent: each hybrid starts from r²SCAN's structures and spins and tries no other charge, and r²SCAN takes HSE06's band edges.", "Across a series of dopants on Ti's site in this crystal, r²SCAN, HSE06 and DD-RSH-CAM mostly agree on the trend of the levels that all three give as values. Among 10 dopants, 41 pairs of those levels have the same charges and lie at least 5% of the gap apart in some functional, and all three put 37 of these pairs in the same order. That leaves out any level that one of them doesn't settle, on which they may agree less. On whether a dopant can turn positive, negative, both or neither anywhere in the gap, they agree for 12 of the 13 whose stable charges all three give.", "The remaining notes are on the crystal's structure and ground state.", "The crystal lies 14 meV per atom above another structure of this formula, a measured one (COD 7206075) in space group I4_1/amd."]}, "run_times": {"this_property": ["Our DFT code, r²SCAN single point (6 atoms, 144 k-points): 5 s on 4 vCPUs (AMD EPYC).", "Our DFT code, HSE06 single point with band energies (6 atoms, 200 k-points, bands at 3 k-points): 17 s on 16 vCPUs (AMD EPYC).", "Our DFT code, r²SCAN single point with band energies (6 atoms, 490 k-points, bands at 4 k-points): 9 s on 4 vCPUs (Intel Xeon).", "Our DFT code, r²SCAN DFPT Γ-point phonons, permittivity and Born charges with their ground state (6 atoms, 216 k-points, further k-points of its own for the field's response): 23 s on 4 vCPUs (AMD EPYC).", "Our DFT code, r²SCAN DFPT Γ-point phonons with their ground state (6 atoms, 882 k-points): 14 s on 16 vCPUs (AMD EPYC).", "pydefect, finite-size charge corrections, 33 runs: 1 to 4 s each on 4 vCPUs (AMD EPYC), summing to 88 s.", "Its runs, timed or not, include those on the perfect crystal, and the semilocal search for the defect's structures."]}}